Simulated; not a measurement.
{"formula": "RbH2AsO3Se", "space_group": "Cm", "property": "relaxed structure and formation energy", "method": {"name": "r²SCAN", "program": "dft", "known_error": "On oxides and halides in our tests, it missed measured formation enthalpies by 0.07 eV per atom and volumes by 1% on average. Its competing phases and elements may have used any of our builds. Put on one zero, their energies agreed within 0.13 meV per atom in nine of ten, but about one magnetic run in fifty ended in another state."}, "notes": ["A learned potential took the relaxation's first steps, and DFT finished it. No distortion of lower symmetry was looked for, except any that an order of spins or orbitals brings, so the crystal may be unstable against one.", "The hull is built from a list of measured and predicted phases of these elements, in the same method. Most of those were relaxed by a learned potential and then loosely by DFT, which in a few left the potential's cell as it was.", "The formation energy leaves out zero-point energy, which matters with so much hydrogen.", "A label such as O1 counts that element's sites, in the structure's order.", "Our list of phases has no other structure of this formula, so none was compared.", "The gap in r²SCAN is typically 20 to 30% too narrow, by our tests."], "structure": {"cell": {"a": 6.851, "b": 6.633, "c": 6.299, "beta": 108.3}, "sites": [["Rb", "2a", 0, 0, 0], ["H", "4b", 0.1656, 0.1934, 0.6051], ["As", "2a", 0.4931, 0, 0.5121], ["O", "2a", 0.2473, 0, 0.5084], ["O", "4b", 0.1111, 0.3003, 0.6863], ["Se", "2a", 0.5506, 0, 0.1829]], "relaxed_in": "r²SCAN", "before_relaxation": {"source": "a calculated one from the Alexandria database", "space_group": "Cm", "cell": {"a": 6.991, "b": 6.69, "c": 6.467, "beta": 107.87}, "sites": [["Rb", "2a", 0, 0, 0], ["H", "4b", 0.1722, 0.1915, 0.6025], ["As", "2a", 0.4979, 0, 0.5114], ["O", "2a", 0.2534, 0, 0.5136], ["O", "4b", 0.1165, 0.2987, 0.683], ["Se", "2a", 0.5453, 0, 0.1814]]}}, "values": {"formation_energy_eV_per_atom": -1.235, "energy_above_hull_meV_per_atom": 0, "cohesive_energy_eV_per_atom": 3.65, "band_gap_eV": 3.36, "gap_is_direct": false, "least_direct_gap_eV": 3.39, "density_g_per_cm3": 3.54, "volume_Å3_per_atom": 16.99, "magnetic_order": "none", "dimensions_of_bonding": 3, "is_polar": true, "nearest_neighbours_Å": {"H–O": 1.01, "As–O": 1.68, "As–Se": 2.23, "Rb–O": 3.07}, "neighbours": {"Rb": "5 O (4 at 3.07 and 1 at 3.12 Å) and 4 Se (2 at 3.49, 1 at 3.58 and 1 at 3.61 Å)", "H": "1 O at 1.01 Å, facing 1 O at 1.59 Å (O–H···O 170°)", "As": "3 O (1 at 1.68 and 2 at 1.75 Å) and 1 Se at 2.23 Å [AsO₃Se tetrahedron, angles 99 to 117°]", "O1": "2 H at 1.59 Å (bonded to other atoms), 1 As at 1.68 Å and 1 Rb at 3.12 Å", "O2": "1 H at 1.01 Å, 1 As at 1.75 Å and 2 Rb at 3.07 Å", "Se": "1 As at 2.23 Å and 4 Rb (2 at 3.49, 1 at 3.58 and 1 at 3.61 Å)"}, "shortest_distances_of_other_pairs_Å": {"Rb–As": 3.85}, "lowest_mixture_of_other_formulas": [{"formula": "Rb2HAsO4·2H2O", "space_group": "P2_1/c", "share_of_atoms": 0.438, "formation_energy_eV_per_atom": -1.43, "structure_is_from": "the Materials Project"}, {"formula": "RbH2AsO4", "space_group": "Fdd2", "share_of_atoms": 0.375, "formation_energy_eV_per_atom": -1.468, "structure_is_from": "OQMD"}, {"formula": "As2Se3", "space_group": "P2_1/c", "share_of_atoms": 0.078, "formation_energy_eV_per_atom": -0.141, "structure_is_from": "the Materials Project"}, {"formula": "RbAsSe3", "space_group": "P2_1", "share_of_atoms": 0.078, "formation_energy_eV_per_atom": -0.597, "structure_is_by_analogy": true}, {"formula": "Se", "share_of_atoms": 0.031}], "energy_above_that_mixture_meV_per_atom": -2}, "notes_on_the_results": {"notes": ["The formation energy is relative to bcc Rb, H₂ molecules, black As (not its usual form), O₂ molecules and trigonal Se.", "No moments survive from a start with parallel spins.", "The band gap is indirect, from the zone-boundary point k = (0, 0, 0.5) to Γ. The least direct gap lies at Γ. Here k is in the reciprocal axes of the conventional cell."]}, "run_times": {"relaxation_and_ground_state": ["The learned potential PET-MAD, first guess at the structure, which DFT may not use (8 atoms): 20 s on 4 vCPUs (AMD EPYC).", "r²SCAN single point, 2 runs (8 atoms): 7 s (75 k-points, spin-polarised) and 11 s (300 k-points) on 4 vCPUs (AMD EPYC).", "r²SCAN relaxation (8 atoms, 75 k-points, 6 steps): 7 s on 4 vCPUs (AMD EPYC).", "r²SCAN single point with band energies, 2 runs (8 atoms, 75 k-points): 4 s (bands at 10 k-points) and 9 s (bands at 118 k-points) on 4 vCPUs (AMD EPYC).", "Together these used 3.9 vCPU-minutes."]}}